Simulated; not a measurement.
{"formula": "LiCoO2", "space_group": "R-3m", "property": "the elastic constants, and the bulk, shear and Young's moduli", "method": {"name": "small strains, starting from the crystal as relaxed in vdW-DF3-opt2", "program": "VASP 6.6.1", "run_in": "vdW-DF3-opt2", "as_run": ["VASP strained the relaxed crystal, in vdW-DF3-opt2."], "by_quantity": ["bulk modulus: vdW-DF3-opt2, Hill's mean"], "in_general": "The cell is strained slightly along each independent direction, its atoms are relaxed, and the elastic constants are read from the stresses, in the ground state's own method and magnetic order. The moduli are Hill's means for a dense polycrystal at 0 K. They say how a perfect crystal gives at first, and nothing of when it yields or breaks. Our DFT code, VASP or ABINIT gives the forces and stresses, and our own scripts fit the constants to them. Outside our DFT code they also relax the atoms, and they correct VASP's stress for its cutoff."}, "notes": ["VASP strained the relaxed crystal, in vdW-DF3-opt2."], "values": {"bulk_modulus_in_GPa": 155, "shear_modulus_in_GPa": 92, "Young's_modulus_in_GPa": 230}, "structure": {"cell": {"a": 2.828, "c": 13.855}, "sites": [["Li", "3a", 0, 0, 0], ["Co", "3b", 0, 0, 0.5], ["O", "6c", 0, 0, 0.2397]], "relaxed_in": "vdW-DF3-opt2", "starting_structure": "a measured one from the Crystallography Open Database"}, "notes_on_the_results": {"notes": ["Elastic constants in GPa (atoms relaxed under strains of about 1%, x along a and y in the plane of a and b): C₁₁ = 361, C₁₂ = 107, C₁₃ = 70.6, C₃₃ = 225, C₄₄ = 62.7, C₁₄ = −2.6.", "A polycrystal, by Hill's mean: bulk modulus 155 GPa, shear modulus 91.8 GPa, Young's modulus 230 GPa, Poisson's ratio 0.25."]}, "run_times": {"this_calculation": ["The learned potential PET-OMat, finite-difference Hessian to precondition DFT's relaxation, 4 runs (4 atoms): 8 to 9 s each on 4 vCPUs (AMD EPYC), summing to 35 s.", "VASP, vdW-DF3-opt2 relaxation in a fixed cell for the elastic constants, 4 runs (4 atoms, 500 k-points, 3 steps): 52 to 66 s each on 16 vCPUs (AMD EPYC), summing to 3.9 min.", "Together these used 65 vCPU-minutes."]}}